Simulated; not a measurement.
{"formula": "Ga4SnSb2Se", "space_group": "I-42m", "property": "point defect", "of": {"defect": "N on Se's site"}, "method": {"name": "HSE06 supercell at one k-point, with the atoms held where r²SCAN+rVV10 left them after a search in PBEsol, and corrected for its size", "program": "VASP 6.6.1, with our DFT code for the band gap and the permittivities, and pydefect 0.10.1 for the correction", "known_error": "Only two deep acceptors' levels were checked, which were 0.06 and 0.13 eV deeper than measured."}, "notes": ["Only the nearest neighbours are listed, so longer bonds may be left out.", "A shallow level's depth isn't the hybrid's own, since the model takes its mass and permittivity from the study in r²SCAN.", "The remaining notes are on the crystal's structure and ground state.", "The ground state's two gaps alone don't show whether spin–orbit coupling has inverted the bands.", "With spin–orbit coupling a gap in r²SCAN+rVV10 is usually too narrow, unless the bands are inverted, so it needn't be nearer the real one than the gap without."], "caution": "Some of these results are doubtful; see the notes after them.", "structure": {"cell": {"a": 6.032, "c": 12.081}, "sites": [["Ga", "8i", 0.2473, 0.2473, 0.3778], ["Sn", "2a", 0, 0, 0], ["Sb", "4d", 0, 0.5, 0.25], ["Se", "2b", 0, 0, 0.5]], "relaxed_in": "r²SCAN+rVV10", "starting_structure": "a calculated one from the Alexandria database"}, "values": {"host_band_gap_eV": 0.67, "stable_charges": [0, -1], "transition_levels": [{"charges": "0/-1", "above_valence_band_eV": 0.02, "below_conduction_band_eV": 0.65, "kind": "shallow acceptor"}]}, "ground_state": {"method": "r²SCAN+rVV10", "program": "our DFT code", "energy_above_hull_meV_per_atom": 47, "magnetic_order": "none"}, "notes_on_the_results": {"notes": ["Charges from +1 to −1 were calculated, in a supercell of 48 atoms whose images lie 11.3 Å apart. There, at one mean-value k-point, away from Γ, VASP relaxed ten defect structures with PBEsol, and then, with r²SCAN+rVV10, the best at each charge that the defect held. A relaxation stops, often at its first step in the second functional, once it is predicted to gain under 4 meV more in the first or 8 meV in the second, and that gain is counted. One that runs out of steps may have up to 50 meV left. The size correction (after Kumagai and Oba) uses a static permittivity of 16.0 to 17.5 by axis, from our DFT code's perturbation theory with r²SCAN. That functional gives this crystal a direct gap of only 0.35 eV, so the permittivity is a rough one, from a coarse k-mesh that avoids the points of high symmetry.", "VASP then ran HSE06 on two of the defect's structures and on the perfect cell, with the atoms held. Those are the states that were stable in r²SCAN or might become so, and the hybrid hasn't tested any other charge. The valence-band top is the perfect cell's highest level, moved by r²SCAN's step from its k-point to the true top, and the gap of 0.7 eV is HSE06's by our DFT code. These values leave out spin–orbit coupling, which narrows the ground state's gap by 0.12 eV.", "As the Fermi level rises through the gap, the defect's charge goes from 0 to −1. (0/−1) is shallow: no deeper state of its hole was found, and a hydrogen-like model with a calculated band mass of 0.38 free-electron masses binds it by roughly 0.019 eV. No positive state was found to be stable in the gap.", "Counting from the valence-band top, the study from r²SCAN+rVV10's energies, in the same gap, has (0/−1) shallow, about 0.019 eV from the valence-band top by a hydrogen-like model.", "At a charge of −1, it has 4 Ga at 2.06 Å, where Se had 4 Ga at 2.57 Å.", "In HSE06 some of the charge is in a band at a charge of 0, so that state is left out.", "At a charge of −1 at least one starting structure didn't settle, or rearranged the whole cell, and is left out.", "These further numbers aren't settled. A state at a charge of 0 isn't counted, since some of the charge is in a band. If it is counted, then by HSE06's own states, at 0 and −1, (0/−1) lies 0.06 eV inside the valence band. The energy of so spread a hole depends on the cell. At its one k-point, the perfect crystal's highest filled level lies 0.34 eV below the valence-band top, and the hole gains up to 0.10 eV by exchange with itself.", "The remaining notes are on the crystal's structure and ground state.", "In r²SCAN+rVV10, a gap as narrow as this crystal's is often half the real one, or less."]}, "run_times": {"this_property": ["Our DFT code, r²SCAN single point, 2 runs (8 atoms): 7 s (75 k-points) and 12 s (200 k-points) on 4 vCPUs (AMD EPYC).", "Our DFT code, r²SCAN single point with band energies, 4 runs (8 atoms, 5×5×5 k-mesh): from 6 s (bands at 4 k-points) to 19 s (bands at 70 k-points) on 4 vCPUs, summing to 44 s.", "Our DFT code, HSE06 single point with band energies (8 atoms, 75 k-points, bands at 2 k-points): 41 s on 16 vCPUs (AMD EPYC).", "Our DFT code, r²SCAN DFPT permittivity and Born charges with their ground state (8 atoms, 75 k-points): 9.6 min on 4 vCPUs (AMD EPYC 9R45).", "Our DFT code, r²SCAN DFPT Γ-point phonons with their ground state (8 atoms, 75 k-points): 12 min on 16 vCPUs (AMD EPYC).", "pydefect, finite-size charge corrections, 10 runs: 2 to 5 s each on 4 vCPUs, summing to 27 s.", "Its runs, timed or not, include those on the perfect crystal, and the semilocal search for the defect's structures."]}}